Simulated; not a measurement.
{"formula": "Ta2O5", "space_group": "Cm", "property": "point defect", "of": {"defect": "interstitial Li"}, "method": {"name": "HSE06 supercell at one k-point, with the atoms held where r²SCAN left them after a search in PBEsol, and corrected for its size", "program": "VASP 6.6.1, with our DFT code for the band gap and the permittivities, and pydefect 0.10.1 for the correction"}, "notes": ["Charges from +1 to −1 were calculated, in a supercell of 84 atoms whose images lie 10.0 Å apart. There, at one mean-value k-point, away from Γ, VASP relaxed eight defect structures with PBEsol, and then, with r²SCAN, the best at each charge that the defect held. A relaxation stops, often at its first step in the second functional, once it is predicted to gain under 4 meV more in the first or 8 meV in the second, and that gain is counted. One that runs out of steps may have up to 50 meV left. The size correction (after Kumagai and Oba) uses a static permittivity of 22 to 33 by axis.", "Only its likeliest places were calculated, so a lower one may have been missed. Only the nearest neighbours are listed, so longer bonds may be left out.", "In such a compound of Ta, HSE06's gap may be too wide as well as too narrow, and the levels' depths err with it.", "The remaining notes are on the crystal's structure and ground state.", "In a wide-gap oxide of Ti, V, Nb, Ta, Mo or W, the gap in r²SCAN is typically 0 to 15% below the measured edge of absorption, by our tests."], "caution": "Some of these results are doubtful; see the notes after them.", "values": {"host_band_gap_eV": 4.64, "stable_charges": [1, 0], "further_charges_may_be_stable": true, "transition_levels": [{"charges": "+1/0", "above_valence_band_eV": null, "below_conduction_band_eV": null}]}, "structure": {"cell": {"a": 12.646, "b": 6.989, "c": 7.149, "beta": 121.84}, "sites": [["Ta", "2a", 0, 0, 0], ["Ta", "2a", 0.0483, 0, 0.5536], ["Ta", "2a", 0.4796, 0, 0.4523], ["Ta", "2a", 0.5438, 0, 0.0457], ["Ta", "4b", 0.2739, 0.2641, 0.0405], ["O", "2a", 0.0739, 0, 0.3191], ["O", "2a", 0.3158, 0, 0.161], ["O", "2a", 0.5091, 0, 0.7393], ["O", "2a", 0.5946, 0, 0.3662], ["O", "2a", 0.7285, 0, 0.1449], ["O", "2a", 0.8262, 0, 0.9457], ["O", "2a", 0.9562, 0, 0.7042], ["O", "4b", 0.1249, 0.208, 0.0603], ["O", "4b", 0.165, 0.1949, 0.737], ["O", "4b", 0.4238, 0.2005, 0.9943], ["O", "4b", 0.4255, 0.269, 0.3751]], "relaxed_in": "r²SCAN", "starting_structure": "a calculated one from the Materials Project"}, "ground_state": {"method": "r²SCAN", "program": "our DFT code", "energy_above_hull_meV_per_atom": 56, "magnetic_order": "none"}, "notes_on_the_results": {"notes": ["VASP then ran HSE06 on two of the defect's structures and on the perfect cell, with the atoms held. Those are the states that were stable in r²SCAN or might become so, and the hybrid hasn't tested any other charge. The valence-band top is the perfect cell's highest level, moved by r²SCAN's step from its k-point to the true top, and the gap of 4.6 eV is HSE06's by our DFT code. These values leave out spin–orbit coupling, which narrows the ground state's gap by 0.04 eV.", "As the Fermi level rises through the gap, the defect's charge goes from +1 to 0. (+1/0) isn't settled: at a charge of 0, the study in r²SCAN, with self-interaction taken out, traps its electron, and the hybrid binds it less than that study does, and by under 0.6 eV if at all, on a structure from that study. It isn't known whether the defect can turn negative.", "Counting from the valence-band top, the study from r²SCAN's energies, in the same gap, has (+1/0) at 4.24 eV. That study's energy at a charge of 0 isn't plain r²SCAN's, whose self-interaction tends to spread a carrier. The trapped electron's energy is taken from its orbital, as calculated in the same structure without that carrier. Not all of that study's levels are settled.", "At a charge of +1, it has 3 O at 1.95 to 2.21 Å.", "In HSE06 some of the charge is in a band at a charge of 0, so that state is left out.", "With self-interaction taken out, the study in r²SCAN traps an electron 0.39 eV from the conduction-band bottom, at a charge of 0. Methods can differ by half an eV or more on such a carrier, even on one structure.", "These further numbers aren't settled. A state at a charge of 0 isn't counted, since some of the charge is in a band. If it is counted, then by HSE06's own states, at +1 and 0, (+1/0) lies 0.22 eV below the conduction-band bottom. The energy of so spread an electron depends on the cell. At its one k-point, the perfect crystal's lowest empty level lies 0.02 eV above the conduction-band bottom, and the electron gains up to 0.12 eV by exchange with itself.", "No starting structure put a second electron into the first one's distortion, so a state with two may lie lower than any here, which would deepen its level or add one.", "The remaining notes are on the crystal's structure and ground state.", "The crystal lies 56 meV per atom above another structure of this formula, one built by analogy with a form of Nb₂O₅, in space group C2/c.", "Another structure of this formula, one from the Materials Project in space group C2/m, lies 42 meV per atom below the crystal."], "on_the_method": {"known_error": "This sort of defect wasn't checked systematically, but donors' levels deeper than 0.1 eV were 0.3 eV from measured ones on average, and anion vacancies' 0.5 eV."}}, "run_times": {"this_property": ["Our DFT code, r²SCAN single point (21 atoms, 48 k-points): 16 s on 4 vCPUs (AMD EPYC).", "Our DFT code, HSE06 single point with band energies (21 atoms, 3×3×3 k-mesh, bands at 6 k-points): 1.9 min on 16 vCPUs (AMD EPYC).", "Our DFT code, r²SCAN single point with band energies (21 atoms, 75 k-points, bands at 4 k-points): 26 s on 4 vCPUs (AMD EPYC).", "Our DFT code, r²SCAN DFPT Γ-point phonons, permittivity and Born charges with their ground state (21 atoms, 48 k-points, further k-points of its own for the field's response): 69 s on 16 vCPUs (AMD EPYC).", "pydefect, finite-size charge corrections, 17 runs: 2 to 4 s each on 4 vCPUs, summing to 41 s.", "Its runs, timed or not, include those on the perfect crystal, and the semilocal search for the defect's structures."]}}